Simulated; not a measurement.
{"formula": "Y2MgPtO6", "space_group": "P2_1/c", "property": "electronic permittivity and Born charges", "method": {"name": "HSE06 perturbation theory, with the ions held, on the structure from r²SCAN", "program": "dft", "known_error": "In our tests of HSE06 on 19 crystals without moments, the electronic permittivity was typically 2% from the measured one, and at worst 35% too low."}, "notes": ["The indices and the reflectance, at normal incidence, hold well below the gap and above the vibrations, and the polarisability is by Clausius and Mossotti's relation. A single permittivity is a mean over directions, and the single index and the reflectance follow from the mean electronic permittivity. The principal indices are listed lowest first, and the birefringence is their spread.", "Tensors have x along a and y in the plane of a and b, and a Born tensor is that of the atom at its site's listed position, with a row for each direction of the field. An element's sites are numbered in the structure's order.", "The structure's stability wasn't tested in HSE06.", "The values leave out spin–orbit coupling.", "The remaining notes are on the crystal's structure and ground state.", "In our tests on compounds of Rh, Ir, Pd, Pt or Au with oxygen or a halogen, the gap in r²SCAN was typically 30 to 50% narrower than HSE06's, which may itself be too wide."], "values": {"electronic_permittivity": 4.43, "refractive_index": 2.1, "principal_refractive_indices": [2.08, 2.106, 2.128], "birefringence": 0.048, "reflectance_below_the_gap": 0.127, "electronic_polarisability_Å3_per_formula_unit": 14.6, "electronic_permittivity_tensor": [[4.42, 0, -0.04], [0, 4.53, 0], [-0.04, 0, 4.34]], "born_charges_e": [{"site": "Y", "mean": 3.88, "tensor": [[3.98, -0.18, -0.29], [-0.26, 4.02, 0.16], [0.11, 0.53, 3.66]]}, {"site": "Mg", "mean": 2.44, "tensor": [[2.36, -0.3, 0.45], [0.31, 2.57, 0.04], [-0.38, 0.22, 2.39]]}, {"site": "Pt", "mean": 2.55, "tensor": [[2.53, -0.02, 0.18], [-0.22, 2.58, -0.08], [-0.02, 0.11, 2.53]]}, {"site": "O1", "mean": -2.12, "tensor": [[-2.16, -0.31, -0.44], [-0.4, -1.75, 0.28], [-0.42, 0.13, -2.47]]}, {"site": "O2", "mean": -2.11, "tensor": [[-2.41, 0.34, 0.11], [0.29, -2.08, -0.07], [0.21, -0.02, -1.85]]}, {"site": "O3", "mean": -2.14, "tensor": [[-1.85, -0.32, 0.31], [-0.3, -2.77, 0.49], [0.29, 0.41, -1.81]]}]}, "structure": {"cell": {"a": 5.308, "b": 5.665, "c": 9.271, "beta": 124.46}, "sites": [["Y", "4e", 0.271, 0.0727, 0.7496], ["Mg", "2a", 0, 0, 0], ["Pt", "2d", 0.5, 0, 0.5], ["O", "4e", 0.1326, 0.0463, 0.2525], ["O", "4e", 0.2491, 0.6936, 0.0591], ["O", "4e", 0.3749, 0.1969, 0.06]], "relaxed_in": "r²SCAN", "starting_structure": "a guess, made by putting other elements into another crystal's structure, and relaxing or resizing it with learned potentials"}, "ground_state": {"method": "r²SCAN", "program": "dft", "energy_above_hull_meV_per_atom": 20, "magnetic_order": "none"}, "run_times": {"this_property": ["HSE06 single point (20 atoms, 24 k-points): 23 s on 16 vCPUs (Intel Xeon).", "HSE06 DFPT permittivity and Born charges with their ground state (20 atoms, 24 k-points, further k-points of its own for the field's response): 2.5 min on 16 vCPUs (Intel Xeon).", "Together these used 46 vCPU-minutes."]}}